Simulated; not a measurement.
{"formula": "Ta5Zn", "space_group": "P4/mmm", "property": "orbital make-up of the electronic states", "method": {"name": "r²SCAN, with Löwdin's projections of the states", "program": "our DFT code", "known_error": "In our tests on 61 crystals, our DFT code and VASP agreed within 0.05 eV on a centre and 1 point on a share nine times in ten, but another choice of orbitals often changes a share by 10 to 60% of itself, and typically moves a centre by 0.1 eV, or by 0.3 for an early metal's d and 0.7 for a metal's p."}, "notes": ["Our DFT code projects the states on free atoms' orbitals, made orthogonal by Löwdin's method, and our own script averages over energy, so counts and shares are approximate.", "A shell's centre is the mean energy of the middle 80% of its filled states, over all its element's atoms, and its marks are the means around their 10% and 90% points. Its count includes its share of the bonds, so a formally empty shell has one too.", "In our tests against measurement (in arXiv:1505.05245 and arXiv:2007.11150), r²SCAN put the d states of Zn and Cd 1.6 to 3.2 eV too high.", "Energies are from the Fermi level, and states are counted down to −17 eV. A shell may have gaps between its marks, so its centre is a mean and needn't be a level. Weight in a distant band can pull a mark far out, and the centre too.", "Densities of states are of both spins, and are converged to about 5%, except beside narrow peaks and in dips. Those at the Fermi level are averaged over about 0.1 eV, so beside a steep edge they take in its tail.", "The rest of the states lies in shells that aren't named, such as most elements' outer s, or in no orbital, as between the atoms. Most metals' empty p shells aren't projected on, so their neighbours' counts and shares take in part of that weight.", "These states are calculated without spin–orbit coupling, which would split Ta 5d."], "structure": {"cell": {"a": 3.336, "c": 9.323}, "sites": [["Ta", "1a", 0, 0, 0], ["Ta", "2g", 0, 0, 0.3427], ["Ta", "2h", 0.5, 0.5, 0.1745], ["Zn", "1d", 0.5, 0.5, 0.5]], "relaxed_in": "r²SCAN", "starting_structure": "a calculated one from the Alexandria database"}, "values": {"filled_shells": {"Ta 5d": {"electrons_per_atom": 4.1, "centre_eV": -1.83, "lower_mark_eV": -4.1, "upper_mark_eV": -0.4}, "Zn 3d": {"electrons_per_atom": 9.9, "centre_eV": -7.25, "lower_mark_eV": -7.4, "upper_mark_eV": -7.0}}, "states_at_the_fermi_level_per_eV_per_atom": 0.88, "mean_states_per_eV_per_atom_in_ranges_from_the_fermi_level": {"−1.5 to 0 eV": 1.28, "−0.3 to 0 eV": 1.01, "0 to 0.3 eV": 0.81, "0 to 1.5 eV": 0.57}, "shares_at_the_fermi_level_percent": {"Ta 5d": 82, "the rest": 17}, "states_at_the_fermi_level_per_eV_per_atom_of_its_element": {"Ta 5d": 0.87, "Zn 3d": 0.024}}, "ground_state": {"method": "r²SCAN", "program": "our DFT code", "energy_above_hull_meV_per_atom": 54, "magnetic_order": "none"}, "notes_on_the_results": {"notes": ["Within 1.5 eV of the Fermi level the density of states, per eV and atom and averaged over about 0.1 eV, is highest (1.76) at −1.40 eV. It stays above half of that from −1.73 to +0.08 eV, which reaches beyond those 1.5 eV. Within 1.5 eV of the Fermi level it is lowest (0.34) at +1.30 eV."]}, "run_times": {"this_property": ["Our DFT code, r²SCAN single point with density of states (6 atoms, 484 k-points, 2,800-point k-mesh for the density of states): 37 s on 4 vCPUs (Intel Xeon)."]}}